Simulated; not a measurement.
{"formula": "Sr3GeAs4", "space_group": "Pnma", "property": "electric field gradients and quadrupole couplings", "method": {"name": "r²SCAN+rVV10", "program": "dft", "known_error": "In our tests on 74 crystals, 83 quadrupole couplings of various elements lay typically 10% from the measured ones, and within 25% four times in five, though small ones can be far off."}, "notes": ["The gradients are for atoms at rest. Vzz is the tensor's principal value of largest size. A coupling is the size of eQVzz/h, for the isotope's tabulated quadrupole moment Q (Stone, IAEA, INDC(NDS)-0833, 2021). A site's number counts its element's sites in the structure's order."], "caution": "Some of these results are doubtful; see the notes after them.", "values": {"sites": {"Sr1": {"Vzz_1e21_V_per_m2": -4.72, "asymmetry": 0.32, "isotope": "87Sr", "quadrupole_coupling_size_MHz": 34.8, "highest_NQR_line_MHz": 5.75}, "Sr2": {"Vzz_1e21_V_per_m2": 7.18, "asymmetry": 0.3, "isotope": "87Sr", "quadrupole_coupling_size_MHz": 53.0, "highest_NQR_line_MHz": 8.77}, "Ge": {"Vzz_1e21_V_per_m2": -4.52, "asymmetry": 0.74, "isotope": "73Ge", "quadrupole_coupling_size_MHz": 21.4, "highest_NQR_line_MHz": 3.41}, "As1": {"Vzz_1e21_V_per_m2": 18.5, "asymmetry": 0.4, "Vzz_axis": "towards a neighbouring Ge", "isotope": "75As", "quadrupole_coupling_size_MHz": 139, "highest_NQR_line_MHz": 71.5}, "As2": {"Vzz_1e21_V_per_m2": 21.4, "asymmetry": 0.24, "Vzz_axis": "towards a neighbouring Ge", "isotope": "75As", "quadrupole_coupling_size_MHz": 161, "highest_NQR_line_MHz": 81.1}, "As3": {"Vzz_1e21_V_per_m2": -22.7, "asymmetry": 0.93, "Vzz_axis": "at 85° to its shortest bond (to Ge)", "isotope": "75As", "quadrupole_coupling_size_MHz": 170, "highest_NQR_line_MHz": 96.7}}}, "structure": {"cell": {"a": 8.367, "b": 10.626, "c": 9.781}, "sites": [["Sr", "4c", 0.1572, 0.25, 0.0889], ["Sr", "8d", 0.0402, 0.5516, 0.3124], ["Ge", "4c", 0.2675, 0.25, 0.5481], ["As", "4c", 0.0343, 0.25, 0.4007], ["As", "4c", 0.1989, 0.25, 0.7827], ["As", "8d", 0.1348, 0.5418, 0.9633]], "relaxed_in": "r²SCAN+rVV10", "starting_structure": "a calculated one from the Alexandria database"}, "ground_state": {"method": "r²SCAN+rVV10", "program": "dft", "energy_above_hull_meV_per_atom": 66, "magnetic_order": "none"}, "notes_on_the_results": {"notes": ["By Löwdin's projections, As1's p orbital along the axis of Vzz holds 1.06 electrons, and the two across it 1.43 each on average; As2's p orbital along the axis of Vzz holds 1.07 electrons, and the two across it 1.41 each on average; As3's p orbital along the axis of Vzz holds 1.47 electrons, and the two across it 1.07 each on average. These counts move charge from anions to cations, so they compare only between sites with like neighbours, and to about 0.03 electron. In our tests such counts followed large changes of a gradient, but not always those of about 10%.", "Where the asymmetry is near 1, Vzz's sign and axis say little.", "The remaining notes are on the crystal's structure and ground state.", "At its size, the gap in r²SCAN+rVV10 is typically 20 to 40% too narrow, by our tests, and can be under half the real one."]}, "run_times": {"this_property": ["r²SCAN+rVV10 single point with electric field gradients (32 atoms, 54 k-points): 32 s on 16 vCPUs (Intel Xeon).", "r²SCAN+rVV10 single point (32 atoms, 54 k-points): 63 s on 16 vCPUs (Intel Xeon).", "Together these used 25 vCPU-minutes."]}}